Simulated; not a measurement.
{"formula": "SiSeS", "space_group": "Ima2", "property": "orbital make-up of the electronic states", "method": {"name": "r²SCAN+rVV10, with Löwdin's projections of the states", "program": "our DFT code", "known_error": "In our tests on 61 crystals, our DFT code and VASP agreed within 0.05 eV on a centre and 1 point on a share nine times in ten, but another choice of orbitals often changes a share by 10 to 60% of itself, and typically moves a centre by 0.1 eV, or by 0.3 for an early metal's d and 0.7 for a metal's p."}, "notes": ["Our DFT code projects the states on free atoms' orbitals, made orthogonal by Löwdin's method, and our own script averages over energy, so counts and shares are approximate.", "A shell's centre is the mean energy of the middle 80% of its filled states, over all its element's atoms, and its marks are the means around their 10% and 90% points. Its count includes its share of the bonds, so a formally empty shell has one too.", "Energies are from the valence-band top, and states are counted down to −17 eV. A shell may have gaps between its marks, so its centre is a mean and needn't be a level. Weight in a distant band can pull a mark far out, and the centre too.", "The shares of the highest filled and the lowest empty state are means over any states that are degenerate with them. Those within 0.3 eV can differ, since a flatter band nearby can outweigh that state.", "These states are calculated without spin–orbit coupling, which would split Se 4p.", "The remaining notes are on the crystal's structure and ground state.", "The gap in r²SCAN+rVV10 is typically 20 to 30% too narrow, by our tests."], "caution": "Some of these results are doubtful; see the notes after them.", "values": {"filled_shells": {"Si 3p": {"electrons_per_atom": 2.2, "centre_eV": null, "lower_mark_eV": null, "upper_mark_eV": -2.3}, "Se 4p": {"electrons_per_atom": 4.4, "centre_eV": -2.28, "lower_mark_eV": -5.7, "upper_mark_eV": -0.5}, "S 3p": {"electrons_per_atom": 4.5, "centre_eV": -2.87, "lower_mark_eV": -6.2, "upper_mark_eV": -0.9}}, "shares_within_0.3_eV_of_the_valence_band_top_percent": {"Se 4p": 64, "S 3p": 33, "Si 3p": 1, "the rest": 2}, "shares_within_0.3_eV_of_the_conduction_band_bottom_percent": {"Se 4p": 26, "S 3p": 19, "Si 3p": 11, "the rest": 43}, "shares_of_the_highest_filled_state_percent": {"Se 4p": 61, "S 3p": 38, "Si 3p": 1, "the rest": 1}, "shares_of_the_lowest_empty_state_percent": {"Se 4p": 30, "S 3p": 21, "Si 3p": 2, "the rest": 46}}, "structure": {"cell": {"a": 5.67, "b": 9.736, "c": 5.747}, "sites": [["Si", "4a", 0, 0, 0], ["Se", "4b", 0.25, 0.1278, 0.2209], ["S", "4b", 0.25, 0.6118, 0.2947]], "relaxed_in": "r²SCAN+rVV10", "starting_structure": "a calculated one from the Open Quantum Materials Database"}, "ground_state": {"method": "r²SCAN+rVV10", "program": "our DFT code", "energy_above_hull_meV_per_atom": 18, "magnetic_order": "none"}, "notes_on_the_results": {"notes": ["Part of Si 3p lies far down, among the s bands, which pull its lower mark down to −13.5 eV, and can pull its centre too, which comes out at −6.48 eV, so neither is given as a value.", "The rest of the states lies in shells that aren't named, such as most elements' outer s, or in no orbital, as between the atoms. At the conduction-band bottom it is so large that the named shells are a poor description."]}, "run_times": {"this_property": ["Our DFT code, r²SCAN+rVV10 single point with density of states (6 atoms, 5×5×5 k-mesh, 12×12×12 k-mesh for the density of states): 21 s on 16 vCPUs (AMD EPYC)."]}}